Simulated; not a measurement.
{"formula": "In4As3P", "space_group": "Pmm2", "property": "barrier to an ion's migration", "of": {"ion": "In", "charge": 3, "mechanism": "vacancy", "path": "the easiest"}, "method": {"name": "a search for hops in the learned potential PET-MAD, which gave no path to be calculated in r²SCAN+rVV10", "program": "UPET 0.3.1 and ASE 3.30", "known_error": "Ions with a charge of over 2, whose supercells err more, weren't tested against measurements, but plain r²SCAN missed 15 measured barriers of other vacancies by 0.12 eV on average."}, "notes": ["Within one search, any second potential only recalculates the energies, with no atom moved, and its figures aren't given here."], "caution": "The crystal's structure or ground state is in some doubt; see the notes after the results.", "values": {"barrier_eV": null}, "structure": {"cell": {"a": 4.264, "b": 8.531, "c": 6.032}, "sites": [["In", "1a", 0, 0, 0], ["In", "1b", 0, 0.5, 0.0151], ["In", "2h", 0.5, 0.2559, 0.4998], ["As", "1c", 0.5, 0, 0.2544], ["As", "2g", 0, 0.2536, 0.7538], ["P", "1d", 0.5, 0.5, 0.2532]], "relaxed_in": "r²SCAN+rVV10", "starting_structure": "a calculated one from the Materials Project"}, "ground_state": {"method": "r²SCAN+rVV10", "program": "dft", "energy_above_hull_meV_per_atom": 2, "magnetic_order": "none"}, "notes_on_the_results": {"notes": ["No barrier is given, since in the learned potential PET-MAD the atoms round the vacancy rearrange too far for it to be followed from site to site. That rests on structures that the potential relaxed and DFT didn't.", "The remaining notes are on the crystal's structure and ground state.", "In r²SCAN+rVV10, a gap as narrow as this crystal's is often half the real one, or less."]}, "run_times": {"this_property": ["The learned potential PET-MAD, relaxations and nudged elastic bands for a vacancy's hops, unfinished (47 atoms): 2.7 min on 16 vCPUs (AMD EPYC)."]}}